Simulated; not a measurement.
{"formula": "Hg2GeSiAs4", "space_group": "I-4", "property": "point defect", "of": {"defect": "O on As's site"}, "method": {"name": "HSE06 supercell at one k-point, with the atoms held where r²SCAN+rVV10 left them after a search in PBEsol, and corrected for its size", "program": "VASP 6.6.1, with our DFT code for the band gap and the permittivities, and pydefect 0.10.1 for the correction", "known_error": "Twenty donors' levels were 0.13 eV from measured ones on average, but the eight deeper than 0.1 eV were 0.3 off and the worst 1.2; those tests had no host whose gap r²SCAN closes."}, "caution": "Some of these results are doubtful; see the notes after them.", "structure": {"cell": {"a": 5.916, "c": 11.156}, "sites": [["Hg", "2a", 0, 0, 0], ["Hg", "2c", 0, 0.5, 0.25], ["Ge", "2b", 0, 0, 0.5], ["Si", "2d", 0, 0.5, 0.75], ["As", "8g", 0.2171, 0.2558, 0.6277]], "relaxed_in": "r²SCAN+rVV10", "starting_structure": "a calculated one from the Open Quantum Materials Database"}, "values": {"host_band_gap_eV": 0.09, "stable_charges": [1, 0], "transition_levels": [{"charges": "+1/0", "above_valence_band_eV": 0.09, "below_conduction_band_eV": 0.0, "kind": "shallow donor"}]}, "ground_state": {"method": "r²SCAN+rVV10", "program": "our DFT code", "energy_above_hull_meV_per_atom": 47, "magnetic_order": "none"}, "notes_on_the_results": {"notes": ["Charges from +1 to −3 were calculated, in a supercell of 48 atoms whose images lie 10.9 Å apart. There, at one mean-value k-point, away from Γ, VASP relaxed 17 defect structures with PBEsol, and then, with r²SCAN+rVV10, the best at each charge that the defect held. A relaxation stops, often at its first step in the second functional, once it is predicted to gain under 4 meV more in the first or 8 meV in the second, and that gain is counted. One that runs out of steps may have up to 50 meV left. The size correction (after Kumagai and Oba) uses a static permittivity of 24, from our DFT code's perturbation theory with r²SCAN. That functional gives this crystal next to no gap, so the permittivity is a rough one, from a coarse k-mesh that avoids the points of high symmetry.", "VASP then ran HSE06 on three of the defect's structures and on the perfect cell, with the atoms held. Those are the states that were stable in r²SCAN or might become so, and the hybrid hasn't tested any other charge. The valence-band top is the perfect cell's highest level, moved by r²SCAN's step from its k-point to the true top, and the gap of 0.1 eV is HSE06's by our DFT code. Spin–orbit coupling is left out, and may narrow that gap by up to a few tenths of an eV.", "As the Fermi level rises through the gap, the defect's charge goes from +1 to 0. (+1/0) is shallow: no deeper state of its electron was found, and a hydrogen-like model with a calculated band mass of 0.067 free-electron masses binds it by under 0.01 eV. No negative state was found to be stable in the gap (though the crossing (+1/−1) lies only 0.43 eV inside the conduction band).", "Counting from the valence-band top, the study from r²SCAN+rVV10's energies, in the same gap, has (+1/0) shallow, under 0.01 eV from the conduction-band bottom by a hydrogen-like model.", "At a charge of +1, it has 1 Si at 1.66 Å and 1 Ge at 1.91 Å, where As had 1 Si at 2.37 Å, 1 Ge at 2.44 Å and 2 Hg at 2.63 Å (of which 2 Hg are now 3.59 to 3.66 Å away), and lies 0.8 Å off the site.", "With so narrow a gap in r²SCAN the bands are far from parabolic, so the band mass is rough, and so is a shallow level's depth. Only the nearest neighbours are listed, so longer bonds may be left out.", "A shallow level's depth isn't the hybrid's own, since the model takes its mass and permittivity from the study in r²SCAN. The level (+1/0) lies so near the valence-band top that the charge +1 may not be stable.", "In r²SCAN+rVV10 the crystal's bands meet or nearly do, so its step to the valence-band top is rough.", "The remaining notes are on the crystal's structure and ground state.", "The ground state's bands, in r²SCAN+rVV10, touch or overlap only slightly, and that functional can close a real gap."]}, "run_times": {"this_property": ["Our DFT code, r²SCAN single point, 2 runs (8 atoms): 8 s (4×4×4 k-mesh) and 14 s (200 k-points) on 4 vCPUs (AMD EPYC).", "Our DFT code, r²SCAN single point with band energies, 5 runs (8 atoms): from 7 s (5×5×5 k-mesh, bands at 4 k-points) to 30 s (128 k-points, bands at 98 k-points) on 4 vCPUs (AMD EPYC), summing to 80 s.", "Our DFT code, r²SCAN single point with band energies (8 atoms, 128 k-points, bands at 545 k-points): 30 s on 16 vCPUs (AMD EPYC).", "Our DFT code, HSE06 single point with band energies, 4 runs (8 atoms, 75 k-points, bands at 3 k-points): 66 s to 1.8 min each on 16 vCPUs (AMD EPYC), summing to 5.3 min.", "Our DFT code, r²SCAN DFPT permittivity and Born charges with their ground state (8 atoms, 4×4×4 k-mesh): 3.0 min on 16 vCPUs (AMD EPYC).", "Our DFT code, r²SCAN DFPT Γ-point phonons with their ground state (8 atoms, 4×4×4 k-mesh): 11 min on 16 vCPUs (AMD EPYC).", "pydefect, finite-size charge corrections, 20 runs: 2 to 3 s each on 4 vCPUs (AMD EPYC), summing to 43 s.", "Its runs, timed or not, include those on the perfect crystal, and the semilocal search for the defect's structures."]}}